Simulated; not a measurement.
{"formula": "Rb2InSb2", "space_group": "C2/m", "property": "Mössbauer parameters", "of": {"nucleus": "121Sb"}, "method": {"name": "r²SCAN+rVV10", "program": "dft", "known_error": "In our tests its isomer shifts missed 16 measured ones by 0.5 mm/s on average, and its quadrupole couplings missed 83 measured ones of various elements, three of them Sb's, by 10% in the median."}, "notes": ["The parameters are for atoms at rest. Velocities are for the γ ray of 37.13 keV. The coupling is eQVzz, for the ground level's tabulated quadrupole moment Q of −543 mb (Stone, IAEA, INDC(NDS)-0833, 2021). A site's number counts its element's sites in the structure's order.", "The isomer shift is against InSb, from the density at the nucleus by a straight line that is fitted to the measured shifts of 16 sites. In our tests that line put InSb itself at +0.47 mm/s, and not at zero. How well it ranks similar crystals hasn't been tested.", "Spin–orbit coupling is left out, which can move the gradients at and beside In and Sb. In our tests it moved some heavy elements' by next to nothing, and Bi's in Bi₂Se₃ by over half."], "values": {"sites": {"Sb1": {"isomer_shift_mm_per_s": -0.39, "quadrupole_coupling_mm_per_s": 7.94, "Vzz_1e21_V_per_m2": -18.1, "asymmetry": 0.61, "Vzz_axis": "along a"}, "Sb2": {"isomer_shift_mm_per_s": -0.08, "quadrupole_coupling_mm_per_s": 19.03, "Vzz_1e21_V_per_m2": -43.4, "asymmetry": 0.73, "Vzz_axis": "along b"}}, "mean_isomer_shift_mm_per_s": -0.24}, "structure": {"cell": {"a": 14.138, "b": 5.036, "c": 11.996, "beta": 119.12}, "sites": [["Rb", "4i", 0.0096, 0, 0.1632], ["Rb", "4i", 0.18, 0, 0.5921], ["In", "4i", 0.3024, 0, 0.1472], ["Sb", "4i", 0.3282, 0, 0.9208], ["Sb", "4i", 0.49, 0, 0.6153]], "relaxed_in": "r²SCAN+rVV10", "starting_structure": "a calculated one from the Alexandria database"}, "ground_state": {"method": "r²SCAN+rVV10", "program": "dft", "energy_above_hull_meV_per_atom": 45, "magnetic_order": "none"}, "notes_on_the_results": {"notes": ["By Löwdin's projections, Sb1's valence shell holds 1.64 s and 3.83 p electrons, of which the p orbital along the axis of Vzz holds 1.44 electrons, and the two across it 1.20 each on average; Sb2's valence shell holds 1.68 s and 3.98 p electrons, of which the p orbital along the axis of Vzz holds 1.69 electrons, and the two across it 1.15 each on average. These counts move charge from anions to cations, so they compare only between sites with like neighbours, and to about 0.03 electron. In our tests such counts followed large changes of a gradient, but not always those of about 10%. In a few test crystals an s electron was worth about −19 mm/s of shift, and a p electron +1."]}, "run_times": {"this_property": ["r²SCAN+rVV10 single point with electric field gradients, 2 runs (10 atoms): 16 s (540 k-points) and 21 s (1,080 k-points) on 16 vCPUs (AMD EPYC).", "r²SCAN+rVV10 single point (10 atoms, 240 k-points): 26 s on 16 vCPUs (Intel Xeon).", "Together these used 17 vCPU-minutes."]}}